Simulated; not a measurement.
{"formula": "Cu3Ti2Ta2O12", "space_group": "C2/m", "property": "surface energy and band edges", "of": {"face": "(0 0 1)", "terminations": ["2 O, with O at 0.27 Å beneath it as cut", "2 O, with Cu2Ti2O2 at 1.00 Å beneath it as cut"]}, "method": {"name": "r²SCAN on a slab, with HSE06 for the band edges that are marked so", "program": "dft", "known_error": "Magnets with a gap are untested, and on ten faces of other crystals ionisation energies were on average 0.8 eV too low in r²SCAN and 0.4 eV off in HSE06, and up to 1.7 and 1.1 too low."}, "notes": ["The slab was started in the crystal's magnetic order, and no other was tried at the face.", "The band edges are the crystal's own, and leave out the face's states in the gap, which either side may hold.", "The moments are sizes, for each element's outermost atoms, however deep those lie. Each is within a sphere whose radius is about 0.4 of its atom's shortest bond, so a change in that bond at the face changes the value by that alone.", "The cut breaks 5.1 Ta–O (1.98 Å), 5.1 Ti–O (1.98 Å) and 2.6 Cu–O (1.95 Å) bonds per nm², besides 7.7 Cu–O (2.74 to 2.75 Å) contacts, for the two new faces together.", "The slab's two sides differ, so its energy and stress are their means, and any pair of numbers is in the order of the terminations.", "The slab's atoms weren't shaken in DFT, so any distortion that orders the orbitals at the face may have been missed. In our tests with a U on six faces whose ions have a choice of orbitals, shaking lowered two surface energies, by 12 and 23%.", "The slab is bare and stoichiometric. A learned potential (PET-OMat) chose its cut and starting positions, from which r²SCAN relaxed it, with its middle held. A reconstruction may have been missed.", "The values leave out spin–orbit coupling.", "The remaining notes are on the crystal's structure and ground state.", "r²SCAN can choose the wrong magnetic order, or give one to a crystal that really has none."], "caution": "The crystal's structure or ground state is in some doubt; see the notes after the results.", "structure": {"cell": {"a": 10.456, "b": 7.441, "c": 7.433, "beta": 134.67}, "sites": [["Cu", "2a", 0, 0, 0], ["Cu", "2b", 0, 0.5, 0], ["Cu", "2c", 0, 0, 0.5], ["Ti", "4e", 0.25, 0.25, 0], ["Ta", "4f", 0.25, 0.25, 0.5], ["O", "4i", 0.3155, 0, 0.0034], ["O", "4i", 0.3201, 0, 0.6305], ["O", "8j", 0.0004, 0.1886, 0.6826], ["O", "8j", 0.1887, 0.1824, 0.1885]], "relaxed_in": "r²SCAN", "starting_structure": "a calculated one from the Materials Project", "slab": {"atoms": 114, "thickness_A": 15.9, "surface_cell": {"a": 7.44, "b": 10.46, "gamma": 90.0}}}, "values": {"mean_surface_energy_J_per_m2": 1.2, "ionisation_energy_eV": [7.04, 6.57], "electron_affinity_eV": [5.81, 5.34], "ionisation_energy_hse06_eV": [8.18, 7.6], "electron_affinity_hse06_eV": [4.92, 4.34], "filled_surface_states_above_valence_top_eV": 0.19, "empty_surface_states_below_conduction_bottom_eV": 0.29, "mean_tensile_surface_stress_averaged_over_directions_N_per_m": 1.8, "outer_atoms_move_out_from_slab_middle_A": [{"O": -0.02}, {"O": -0.17}], "moment_within_spheres_of_topmost_atoms_μB": [{"Cu": 0.65}, {"Cu": 0.59}], "their_moment_within_spheres_in_the_crystal_μB": [{"Cu": 0.65}, {"Cu": 0.65}]}, "ground_state": {"method": "r²SCAN", "program": "dft", "energy_above_hull_meV_per_atom": 24, "magnetic_order": "antiferromagnetic"}, "notes_on_the_results": {"notes": ["The remaining notes are on the crystal's structure and ground state.", "Without a U, the gap in r²SCAN of a compound with moments on an open d shell can be several times too narrow."]}, "run_times": {"this_property": ["The learned potential PET-OMat, first guess at the structure, which DFT may not use (38 atoms): 8 s on 4 vCPUs (Intel Xeon).", "The learned potential PET-OMat, screening and relaxations of candidate slabs, 6 runs: from 97 s (at most 96 atoms, 1 face) to 6.5 min (at most 96 atoms, 7 faces) on 16 vCPUs, summing to 22 min.", "r²SCAN single point, 20 runs (spin-polarised): from 12 s (38 atoms, 30 k-points) to 10 min (114 atoms, 64 k-points, cell with vacuum) on 16 vCPUs, summing to 47 min.", "r²SCAN single point, 2 runs (114 atoms, 48 k-points, spin-polarised, cell with vacuum): 9.6 to 11 min each on 32 vCPUs (Intel Xeon).", "r²SCAN relaxation in a fixed cell, 2 runs (spin-polarised, cell with vacuum): 1.8 min (76 atoms, 6 k-points, 8 steps) and 2.8 min (114 atoms, 9 k-points, 7 steps) on 16 vCPUs (AMD EPYC).", "r²SCAN single point with band energies, 2 runs (spin-polarised): 14 s (38 atoms, 3×3×3 k-mesh, bands at 1 k-point) and 3.3 min (114 atoms, 12 k-points, bands at 14 k-points, cell with vacuum) on 16 vCPUs (AMD EPYC).", "HSE06 single point with band energies (38 atoms, 3×3×3 k-mesh, bands at 7 k-points, spin-polarised): 75 s on 32 vCPUs (AMD EPYC).", "HSE06 single point (76 atoms, 6 k-points, spin-polarised, cell with vacuum): 9.2 min on 16 vCPUs (AMD EPYC).", "Together these used 35 vCPU-hours.", "These runs were for 5 cuts of its faces together."]}}